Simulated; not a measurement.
{"formula": "NbRu3", "space_group": "Pm-3m", "property": "barrier to an atom's migration", "of": {"atom": "Ru", "mechanism": "vacancy", "path": "the easiest"}, "method": {"name": "r²SCAN in a supercell, on paths from nudged elastic bands in the learned potential PET-MAD", "program": "The DFT code, with UPET 0.3.1 and ASE 3.30 for the paths", "known_error": "For vacancies in eight pure metals in our tests, plain r²SCAN missed measured barriers by 0.12 eV on average."}, "notes": ["The barrier is the least energy, above the lowest form of one isolated vacancy, at which the hops that were found join into an endless path. The energy to make the vacancy, its binding to other defects, and zero-point motion are left out.", "The supercell has 64 atoms and repeats every 11.0 Å, with the crystal's lattice held. The vacancy is neutral, since the crystal is a metal.", "The potential's own figures and the size corrections come from structures that the learned potential PET-MAD relaxed and DFT didn't. The potential was trained on r²SCAN.", "Only hops between Ru's own sites were tried, though in an alloy a path through another element's may be lower.", "Each energy has its own size correction, for the strain between the defect and its periodic copies, which the potential finds in a cell of 256 atoms.", "The search follows a limited number of forms and hops, and can miss a lower path.", "Fixed settings of the search for hops, unless a run says otherwise: BFGS relaxes the defect's forms to 0.015 eV/Å or for 150 steps, whichever comes first. Each hop is first relaxed halfway along, in up to 5 of the roomiest ways past the atoms in between. Only hops that may bear on a barrier, and a few more, get a band, by one of those ways. Another way gets one only if its middle lies below that band's top, so a lower way can be missed. A band starts with 5 to 9 images between its ends, and has springs of 1 eV/Å² and the improved tangent. FIRE moves it to 0.3 eV/Å or for 25 steps, and then, with its top image climbing and looser limits for the others, to 0.04 eV/Å or for 80 steps. A band that passes a resting place is split there. A top image that hasn't settled is then moved on its own, by BFGS. A hop is given up if its ends relax to other places, if over 0.12 eV/Å is left on its top image, or if an atom jumps over 2.2 Å between images. In a larger cell BFGS relaxes each form and saddle to 0.01 eV/Å or for 110 steps, with a saddle kept from moving along its unstable mode, or along its band if none is found. It counts as lost there if its fastest atom's distance to one of its 4 nearest neighbours changes by over 0.3 Å. Any band still running 120 minutes into the search is stopped, and so is any relaxation at 180 minutes.", "Fixed settings of the denser bands in PET-MAD: up to 12 hops that still have no saddle, and may decide the easiest path or the barrier that was asked for, get such bands from two starts, and keep the lower. Those have 7 to 35 images between their ends, whatever number the run has set, and springs of 5 eV/Å². FIRE moves them whole for up to 250 steps, and only then do their top images climb, by BFGS. They are given up 220 minutes into the search, and in this potential the search's other two limits on time are 180 minutes longer than usual.", "Fixed settings of DFT's correction of a hop: it takes up to 10 quasi-Newton steps, which start from the potential's force constants and move no atom over 0.2 Å. They end once the next is predicted to change the energy by under 0.02 eV, or 0.06 after the last that is allowed, and that change is added. A saddle whose first forces reach 0.15 eV/Å (rms) is also tested by a step off it, if any step is left.", "The remaining notes are on the crystal's structure and ground state.", "A real form can lie above another if it is made at high pressure or temperature. DFT can also misrank two forms, as r²SCAN puts rutile above anatase, and hcp Co above bcc."], "caution": "The crystal's structure or ground state is in some doubt; see the notes after the results.", "structure": {"cell": {"a": 3.872}, "sites": [["Nb", "1a", 0, 0, 0], ["Ru", "3c", 0, 0.5, 0.5]], "relaxed_in": "r²SCAN", "starting_structure": "a calculated one from the Materials Project"}, "values": {"barrier_eV": 1.07, "path_crosses_the_crystal": "in all three directions", "hops_calculated_in_DFT": [{"between": "two Ru sites", "length_Å": 2.74, "direction": "along ⟨110⟩", "saddle_above_the_lowest_form_eV": 1.07}], "neighbours_of_the_moving_atom": {"at_the_limiting_saddle": "4 Ru at 2.49 to 2.79 Å and 2 Nb at 2.66 Å", "nearest_other_atom_there": "Ru at 3.19 Å", "nearest_Ru_there_had_they_not_moved": "2.25 to 2.86 Å", "nearest_Ru_when_it_is_on_its_lattice_site": "8 at 2.74 Å"}, "size_correction_in_the_barrier_eV": 0.02, "by_the_learned_potential_alone": {"barrier_eV": 1.07, "energies_along_the_limiting_hop_without_size_correction_eV": [0.0, 0.27, 0.73, 1.05, 0.72, 0.27, 0.0], "limiting_hop_bows_by_Å": 0.2}}, "ground_state": {"method": "r²SCAN", "program": "dft", "energy_above_hull_meV_per_atom": 46, "magnetic_order": "none"}, "notes_on_the_results": {"notes": ["On the potential's vacancy and saddle, r²SCAN found forces of 0.10 eV/Å (rms). Relaxing them in r²SCAN moved atoms by up to 0.05 Å. That took 1 step for the vacancy and 1 step for the saddle.", "Of 3 candidate hops, the potential has a finished band for 1. Those with no finished band include one of 3.87 Å along ⟨100⟩, whose roughly relaxed middle lies at 3.86 eV.", "In the supercell the potential has 1.05 eV for the saddle that limits its own easiest path, and on the same structures, with no atom moved, a second potential, PET-OMat, has 1.26 eV.", "The remaining notes are on the crystal's structure and ground state.", "Another structure of this formula, one from our own calculations in space group C2/m, lies 40 meV per atom below the crystal."]}, "run_times": {"this_property": ["The learned potential PET-MAD, relaxations and nudged elastic bands for a vacancy's hops, then single points of the smaller cell in PET-OMat (63 atoms, at least 1 path, minima and saddles relaxed again with 255 atoms): 99 s on 16 vCPUs (Intel Xeon).", "The learned potential PET-MAD, finite-difference Hessian to precondition DFT's steps, 2 runs (63 atoms): 85 to 91 s each on 4 vCPUs (AMD EPYC).", "r²SCAN single point, 4 runs (63 atoms, 4×4×4 k-mesh): 40 to 95 s each on 16 vCPUs (AMD EPYC), summing to 4.4 min.", "Together these used 1.8 vCPU-hours."]}}